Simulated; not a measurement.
{"material": "amorphous Er₀.₆La₀.₄O₁.₅ on 4H-SiC", "family": "amorphous insulators on GaN and silicon carbide", "design": {"channel": "4H-SiC", "host": "Er", "guest": "La", "share": 0.4, "nitrogen": 0}, "what": "one periodic stack of amorphous Er₀.₆La₀.₄O₁.₅ and 4H-SiC(0001), with two interfaces", "formula": "Er22La14C120H24O66Si120", "method": "Quenched from the melt with the learned potential PET-MAD, and partly relaxed in r²SCAN (our DFT code) with the channel's inner planes held. The barriers use this stack's line-up, HSE06 edges for the channel, and dielectric-dependent PBE0 edges for the vibrating glass. The channel is two mirrored halves, whose backs are capped with hydrogen and face each other across a gap.", "check_against_measurements": {"summary": "Barriers for holes were compared with 18 photoemission values from three groups, mostly of simple oxides on GaN. A change of insulator within one group's values was 0.63 eV off, against 1.03 eV for predicting no change, but among the metal oxides alone it was hardly better than predicting no change. Barriers for electrons failed the same check (1.6 eV off, no better than no change), and oxynitrides, the interface's own dipole and the other properties are unchecked.", "properties": {"barrier for holes": {"bar": "missed, with an error in a change of 0.63 eV, where 0.5 was allowed and predicting no change gives 1.03", "least_change_taken_as_resolved": "0.65 eV"}}, "failed": {"barrier for electrons": "an error in a change of 1.63 eV, against a bar of 0.50 and 1.60 for predicting no change"}}, "known_limit": "Against 12 measured cases on GaN and SiC, ten of this method's conduction edges were within about 0.8 eV, as often high as low. MgO's was about 3 eV too low, and that of an oxide of Al and Ti 1.5 eV too high. So a change in the barrier for electrons between insulators was no better than predicting none. Where our DFT code holds a lanthanide's 4f shell in the core, it uses pslibrary's PAW files with an added f projector. That projector was set by agreement with VASP, so a repeat in VASP isn't wholly independent.", "caveats": ["The learned potential treated Er as Y. DFT has Er with its 4f shell in the core, so the edges leave out any 4f levels.", "By our own rule, a cell is partly crystallised if its cations' strongest Bragg peak is over half a perfect crystal's. Glassy ones have 0.15 to 0.4 of it, and some lie between.", "The hybrid's gaps of these glasses can miss those of real films by about 2 eV either way. Silica's is 9.9 eV against a measured 8.9 (Afanas'ev and Stesmans, 2000), and MgO's barriers on GaN are 2.3 eV for holes and 0.1 for electrons, against a measured 1.2 and 2.8 (Supardan and colleagues, 2019)."], "quench_ps": 13.8, "partly_crystallised": false, "strongest_bragg_peak_of_the_cations": 0.416, "barriers_ev": {"electrons": -0.213, "holes": 2.523}, "r2scan_gap_at_one_k_point_ev": 2.112, "largest_force_left_ev_angstrom": 0.069, "structure_from_learned_potential": {"lattice_angstrom": [[9.228, 5.328, 0.0], [-9.228, 5.328, 0.0], [0.0, 0.0, 47.494]], "sites_fractional": [["Si", 0.9979, 0.5005, 0.5754], ["Si", 0.1653, 0.8348, 0.578], ["Si", 0.9971, 0.0011, 0.5777], ["Si", 0.164, 0.3311, 0.577], ["Si", 0.3281, 0.6686, 0.5764], ["Si", 0.3302, 0.1665, 0.5771], ["Si", 0.497, 0.4972, 0.5779], ["Si", 0.663, 0.83, 0.578], ["Si", 0.5038, 0.9996, 0.578], ["Si", 0.6642, 0.3309, 0.5776], ["Si", 0.8326, 0.6664, 0.5787], ["Si", 0.8311, 0.1647, 0.5765], ["C", 0.1636, 0.6689, 0.5631], ["C", 0.3346, 0.9999, 0.5651], ["C", 0.1645, 0.1656, 0.5636], ["C", 0.3314, 0.5005, 0.5644], ["C", 0.4989, 0.8326, 0.5639], ["C", 0.4976, 0.3321, 0.5641], ["C", 0.6651, 0.6647, 0.5649], ["C", 0.8293, 0.9971, 0.564], ["C", 0.6656, 0.1657, 0.5638], ["C", 0.8301, 0.4997, 0.564], ["C", 0.9986, 0.8335, 0.5647], ["C", 0.9981, 0.3322, 0.5635], ["Si", 0.1662, 0.6675, 0.5238], ["Si", 0.3336, 0.9999, 0.5246], ["Si", 0.1662, 0.1664, 0.524], ["Si", 0.3332, 0.5, 0.5243], ["Si", 0.5001, 0.8335, 0.5242], ["Si", 0.4996, 0.3332, 0.5243], ["Si", 0.6666, 0.6663, 0.5246], ["Si", 0.8324, 0.9991, 0.5242], ["Si", 0.6662, 0.1664, 0.5241], ["Si", 0.8324, 0.5002, 0.5242], ["Si", 0.9996, 0.8331, 0.5246], ["Si", 0.9996, 0.3329, 0.5239], ["C", 0.1667, 0.5, 0.5109], ["C", 0.3333, 0.8333, 0.5109], ["C", 0.1667, 1.0, 0.5109], ["C", 0.3333, 0.3333, 0.5109], ["C", 0.5, 0.6667, 0.5109], ["C", 0.5, 0.1667, 0.5109], ["C", 0.6667, 0.5, 0.5109], ["C", 0.8333, 0.8333, 0.5109], ["C", 0.6667, 1.0, 0.5109], ["C", 0.8333, 0.3333, 0.5109], ["C", 0.0, 0.6667, 0.5109], ["C", 0.0, 0.1667, 0.5109], ["Si", 0.1667, 0.5, 0.471], ["Si", 0.3333, 0.8333, 0.471], ["Si", 0.1667, 1.0, 0.471], ["Si", 0.3333, 0.3333, 0.471], ["Si", 0.5, 0.6667, 0.471], ["Si", 0.5, 0.1667, 0.471], ["Si", 0.6667, 0.5, 0.471], ["Si", 0.8333, 0.8333, 0.471], ["Si", 0.6667, 1.0, 0.471], ["Si", 0.8333, 0.3333, 0.471], ["Si", 0.0, 0.6667, 0.471], ["Si", 0.0, 0.1667, 0.471], ["C", 0.1667, 0.6667, 0.4577], ["C", 0.3333, 0.0, 0.4577], ["C", 0.1667, 0.1667, 0.4577], ["C", 0.3333, 0.5, 0.4577], ["C", 0.5, 0.8333, 0.4577], ["C", 0.5, 0.3333, 0.4577], ["C", 0.6667, 0.6667, 0.4577], ["C", 0.8333, 0.0, 0.4577], ["C", 0.6667, 0.1667, 0.4577], ["C", 0.8333, 0.5, 0.4577], ["C", 0.0, 0.8333, 0.4577], ["C", 0.0, 0.3333, 0.4577], ["Si", 0.1667, 0.6667, 0.418], ["Si", 0.3333, 0.0, 0.418], ["Si", 0.1667, 0.1667, 0.418], ["Si", 0.3333, 0.5, 0.418], ["Si", 0.5, 0.8333, 0.418], ["Si", 0.5, 0.3333, 0.418], ["Si", 0.6667, 0.6667, 0.418], ["Si", 0.8333, 0.0, 0.418], ["Si", 0.6667, 0.1667, 0.418], ["Si", 0.8333, 0.5, 0.418], ["Si", 0.0, 0.8333, 0.418], ["Si", 0.0, 0.3333, 0.418], ["C", 1.0, 0.5, 0.4048], ["C", 0.1667, 0.8333, 0.4048], ["C", 0.0, 0.0, 0.4048], ["C", 0.1667, 0.3333, 0.4048], ["C", 0.3333, 0.6667, 0.4048], ["C", 0.3333, 0.1667, 0.4048], ["C", 0.5, 0.5, 0.4048], ["C", 0.6667, 0.8333, 0.4048], ["C", 0.5, 1.0, 0.4048], ["C", 0.6667, 0.3333, 0.4048], ["C", 0.8333, 0.6667, 0.4048], ["C", 0.8333, 0.1667, 0.4048], ["Si", 1.0, 0.5, 0.3649], ["Si", 0.1667, 0.8333, 0.3649], ["Si", 0.0, 0.0, 0.3649], ["Si", 0.1667, 0.3333, 0.3649], ["Si", 0.3333, 0.6667, 0.3649], ["Si", 0.3333, 0.1667, 0.3649], ["Si", 0.5, 0.5, 0.3649], ["Si", 0.6667, 0.8333, 0.3649], ["Si", 0.5, 1.0, 0.3649], ["Si", 0.6667, 0.3333, 0.3649], ["Si", 0.8333, 0.6667, 0.3649], ["Si", 0.8333, 0.1667, 0.3649], ["C", 0.1667, 0.6667, 0.3517], ["C", 0.3333, 0.0, 0.3517], ["C", 0.1667, 0.1667, 0.3517], ["C", 0.3333, 0.5, 0.3517], ["C", 0.5, 0.8333, 0.3517], ["C", 0.5, 0.3333, 0.3517], ["C", 0.6667, 0.6667, 0.3517], ["C", 0.8333, 0.0, 0.3517], ["C", 0.6667, 0.1667, 0.3517], ["C", 0.8333, 0.5, 0.3517], ["C", 0.0, 0.8333, 0.3517], ["C", 0.0, 0.3333, 0.3517], ["H", 0.1667, 0.6667, 0.3291], ["H", 0.3333, 0.0, 0.3291], ["H", 0.1667, 0.1667, 0.3291], ["H", 0.3333, 0.5, 0.3291], ["H", 0.5, 0.8333, 0.3291], ["H", 0.5, 0.3333, 0.3291], ["H", 0.6667, 0.6667, 0.3291], ["H", 0.8333, 0.0, 0.3291], ["H", 0.6667, 0.1667, 0.3291], ["H", 0.8333, 0.5, 0.3291], ["H", 0.0, 0.8333, 0.3291], ["H", 0.0, 0.3333, 0.3291], ["Si", 0.0015, 0.4983, 0.9993], ["Si", 0.1698, 0.8361, 0.9996], ["Si", 0.0049, 0.0008, 0.9997], ["Si", 0.1613, 0.3284, 0.0002], ["Si", 0.3298, 0.662, 0.9991], ["Si", 0.3404, 0.1719, 0.9993], ["Si", 0.5035, 0.5019, 0.9991], ["Si", 0.6719, 0.8367, 0.9992], ["Si", 0.5017, 0.0058, 0.0003], ["Si", 0.6718, 0.3407, 0.0005], ["Si", 0.8399, 0.6695, 0.0008], ["Si", 0.8313, 0.1682, 0.9979], ["C", 0.1679, 0.6676, 0.0127], ["C", 0.335, 0.0027, 0.0131], ["C", 0.1703, 0.1668, 0.0129], ["C", 0.3332, 0.4979, 0.0123], ["C", 0.5005, 0.8337, 0.0114], ["C", 0.5032, 0.3374, 0.0133], ["C", 0.6697, 0.669, 0.0125], ["C", 0.8368, 0.0032, 0.0121], ["C", 0.6684, 0.1699, 0.0131], ["C", 0.8383, 0.5033, 0.0138], ["C", 0.0042, 0.8361, 0.0136], ["C", 0.9973, 0.3313, 0.0131], ["Si", 0.1668, 0.6668, 0.0527], ["Si", 0.3335, 0.0006, 0.0529], ["Si", 0.1674, 0.1665, 0.0528], ["Si", 0.3332, 0.4995, 0.0526], ["Si", 0.4999, 0.8332, 0.0524], ["Si", 0.5002, 0.334, 0.053], ["Si", 0.667, 0.667, 0.0527], ["Si", 0.8341, 0.0008, 0.0525], ["Si", 0.6673, 0.1674, 0.0529], ["Si", 0.8344, 0.5005, 0.0532], ["Si", 0.0009, 0.8339, 0.0532], ["Si", 0.9989, 0.3326, 0.0528], ["C", 0.1667, 0.5, 0.0662], ["C", 0.3333, 0.8333, 0.0662], ["C", 0.1667, 1.0, 0.0662], ["C", 0.3333, 0.3333, 0.0662], ["C", 0.5, 0.6667, 0.0662], ["C", 0.5, 0.1667, 0.0662], ["C", 0.6667, 0.5, 0.0662], ["C", 0.8333, 0.8333, 0.0662], ["C", 0.6667, 1.0, 0.0662], ["C", 0.8333, 0.3333, 0.0662], ["C", 0.0, 0.6667, 0.0662], ["C", 0.0, 0.1667, 0.0662], ["Si", 0.1667, 0.5, 0.106], ["Si", 0.3333, 0.8333, 0.106], ["Si", 0.1667, 1.0, 0.106], ["Si", 0.3333, 0.3333, 0.106], ["Si", 0.5, 0.6667, 0.106], ["Si", 0.5, 0.1667, 0.106], ["Si", 0.6667, 0.5, 0.106], ["Si", 0.8333, 0.8333, 0.106], ["Si", 0.6667, 1.0, 0.106], ["Si", 0.8333, 0.3333, 0.106], ["Si", 0.0, 0.6667, 0.106], ["Si", 0.0, 0.1667, 0.106], ["C", 0.1667, 0.6667, 0.1193], ["C", 0.3333, 0.0, 0.1193], ["C", 0.1667, 0.1667, 0.1193], ["C", 0.3333, 0.5, 0.1193], ["C", 0.5, 0.8333, 0.1193], ["C", 0.5, 0.3333, 0.1193], ["C", 0.6667, 0.6667, 0.1193], ["C", 0.8333, 0.0, 0.1193], ["C", 0.6667, 0.1667, 0.1193], ["C", 0.8333, 0.5, 0.1193], ["C", 0.0, 0.8333, 0.1193], ["C", 0.0, 0.3333, 0.1193], ["Si", 0.1667, 0.6667, 0.1591], ["Si", 0.3333, 0.0, 0.1591], ["Si", 0.1667, 0.1667, 0.1591], ["Si", 0.3333, 0.5, 0.1591], ["Si", 0.5, 0.8333, 0.1591], ["Si", 0.5, 0.3333, 0.1591], ["Si", 0.6667, 0.6667, 0.1591], ["Si", 0.8333, 0.0, 0.1591], ["Si", 0.6667, 0.1667, 0.1591], ["Si", 0.8333, 0.5, 0.1591], ["Si", 0.0, 0.8333, 0.1591], ["Si", 0.0, 0.3333, 0.1591], ["C", 1.0, 0.5, 0.1722], ["C", 0.1667, 0.8333, 0.1722], ["C", 0.0, 0.0, 0.1722], ["C", 0.1667, 0.3333, 0.1722], ["C", 0.3333, 0.6667, 0.1722], ["C", 0.3333, 0.1667, 0.1722], ["C", 0.5, 0.5, 0.1722], ["C", 0.6667, 0.8333, 0.1722], ["C", 0.5, 1.0, 0.1722], ["C", 0.6667, 0.3333, 0.1722], ["C", 0.8333, 0.6667, 0.1722], ["C", 0.8333, 0.1667, 0.1722], ["Si", 1.0, 0.5, 0.2121], ["Si", 0.1667, 0.8333, 0.2121], ["Si", 0.0, 0.0, 0.2121], ["Si", 0.1667, 0.3333, 0.2121], ["Si", 0.3333, 0.6667, 0.2121], ["Si", 0.3333, 0.1667, 0.2121], ["Si", 0.5, 0.5, 0.2121], ["Si", 0.6667, 0.8333, 0.2121], ["Si", 0.5, 1.0, 0.2121], ["Si", 0.6667, 0.3333, 0.2121], ["Si", 0.8333, 0.6667, 0.2121], ["Si", 0.8333, 0.1667, 0.2121], ["C", 0.1667, 0.6667, 0.2253], ["C", 0.3333, 0.0, 0.2253], ["C", 0.1667, 0.1667, 0.2253], ["C", 0.3333, 0.5, 0.2253], ["C", 0.5, 0.8333, 0.2253], ["C", 0.5, 0.3333, 0.2253], ["C", 0.6667, 0.6667, 0.2253], ["C", 0.8333, 0.0, 0.2253], ["C", 0.6667, 0.1667, 0.2253], ["C", 0.8333, 0.5, 0.2253], ["C", 0.0, 0.8333, 0.2253], ["C", 0.0, 0.3333, 0.2253], ["H", 0.1667, 0.6667, 0.2479], ["H", 0.3333, 0.0, 0.2479], ["H", 0.1667, 0.1667, 0.2479], ["H", 0.3333, 0.5, 0.2479], ["H", 0.5, 0.8333, 0.2479], ["H", 0.5, 0.3333, 0.2479], ["H", 0.6667, 0.6667, 0.2479], ["H", 0.8333, 0.0, 0.2479], ["H", 0.6667, 0.1667, 0.2479], ["H", 0.8333, 0.5, 0.2479], ["H", 0.0, 0.8333, 0.2479], ["H", 0.0, 0.3333, 0.2479], ["La", 0.5883, 0.2018, 0.9324], ["O", 0.5086, 0.5083, 0.964], ["O", 0.2614, 0.9157, 0.731], ["O", 0.83, 0.1622, 0.6111], ["La", 0.6304, 0.1163, 0.8263], ["O", 0.1057, 0.9993, 0.8578], ["O", 0.6776, 0.8413, 0.9641], ["Er", 0.6683, 0.731, 0.6979], ["O", 0.4523, 0.2136, 0.6681], ["O", 0.9282, 0.4838, 0.6637], ["La", 0.6054, 0.8203, 0.8702], ["O", 0.5179, 0.0008, 0.6131], ["O", 0.7685, 0.0633, 0.8524], ["La", 0.9967, 0.4672, 0.7723], ["La", 0.261, 0.5116, 0.826], ["O", 0.1256, 0.2706, 0.8389], ["O", 0.1393, 0.0959, 0.6741], ["Er", 0.6683, 0.1101, 0.7554], ["O", 0.4534, 0.8824, 0.8459], ["O", 0.1457, 0.1962, 0.9144], ["O", 0.8955, 0.5165, 0.7329], ["La", 0.6947, 0.7811, 0.7747], ["O", 0.8531, 0.6771, 0.9664], ["O", 0.8215, 0.6651, 0.7691], ["O", 0.819, 0.1614, 0.9632], ["O", 0.2546, 0.6228, 0.7381], ["O", 0.6609, 0.327, 0.6117], ["O", 0.4639, 0.024, 0.7856], ["O", 0.3549, 0.1777, 0.9646], ["O", 0.8, 0.0452, 0.7876], ["Er", 0.9897, 0.3362, 0.6376], ["O", 0.4237, 0.3017, 0.7657], ["O", 0.25, 0.8477, 0.67], ["O", 0.54, 0.5464, 0.6692], ["O", 0.1693, 0.8408, 0.6132], ["Er", 0.1471, 0.6563, 0.6426], ["O", 0.65, 0.8232, 0.6129], ["O", 0.3227, 0.6494, 0.9641], ["O", 0.8346, 0.6679, 0.6136], ["La", 0.304, 0.3086, 0.6483], ["Er", 0.9507, 0.0468, 0.8312], ["La", 0.7034, 0.4823, 0.6467], ["Er", 0.3615, 0.8006, 0.7071], ["O", 0.9923, 0.0042, 0.6117], ["La", 0.3493, 0.1527, 0.7145], ["O", 0.1622, 0.6474, 0.7998], ["O", 0.3855, 0.1438, 0.9045], ["O", 0.855, 0.1918, 0.6719], ["Er", 0.0183, 0.1431, 0.7635], ["O", 0.7883, 0.8114, 0.8416], ["O", 0.4398, 0.6427, 0.7874], ["O", 0.6186, 0.2497, 0.7244], ["Er", 0.3448, 0.9608, 0.8757], ["O", 0.4203, 0.1475, 0.8401], ["O", 0.8215, 0.9241, 0.67], ["O", 0.0144, 0.0008, 0.9647], ["O", 0.1583, 0.3236, 0.6113], ["Er", 0.834, 0.3468, 0.7021], ["O", 0.7416, 0.3123, 0.7832], ["La", 0.9318, 0.7815, 0.8744], ["O", 0.6766, 0.3537, 0.9666], ["La", 0.3104, 0.446, 0.935], ["Er", 0.7008, 0.6782, 0.9355], ["O", 0.8895, 0.2228, 0.7327], ["O", 0.145, 0.3673, 0.7798], ["O", 0.3921, 0.5037, 0.8618], ["Er", 0.4908, 0.8336, 0.9415], ["Er", 0.3694, 0.0282, 0.6389], ["O", 0.1435, 0.3139, 0.9661], ["Er", 0.2009, 0.0271, 0.9352], ["O", 0.3232, 0.1644, 0.6118], ["Er", 0.3379, 0.4657, 0.7512], ["Er", 0.93, 0.088, 0.935], ["La", 0.2824, 0.2495, 0.8694], ["Er", 0.6644, 0.4374, 0.7556], ["O", 0.0018, 0.5039, 0.6096], ["O", 0.5246, 0.8206, 0.673], ["O", 0.5018, 0.0151, 0.9655], ["La", 0.9852, 0.7671, 0.7309], ["O", 0.5075, 0.6723, 0.9154], ["O", 0.1679, 0.841, 0.9649], ["O", 0.0049, 0.4971, 0.9652], ["O", 0.0977, 0.0436, 0.7922], ["O", 0.5401, 0.8829, 0.7399], ["Er", 0.966, 0.1038, 0.6992], ["Er", 0.7023, 0.9986, 0.6439], ["O", 0.5737, 0.5906, 0.7368], ["O", 0.2233, 0.5036, 0.6571], ["Er", 0.4594, 0.6506, 0.6396], ["O", 0.492, 0.4918, 0.6126], ["O", 0.519, 0.9687, 0.9046], ["La", 0.9838, 0.8706, 0.6481], ["O", 0.8516, 0.6992, 0.6886], ["O", 0.1482, 0.8306, 0.9047], ["O", 0.318, 0.6791, 0.6105], ["Er", 0.3288, 0.1239, 0.7971], ["O", 0.8828, 0.9274, 0.7326], ["Er", 0.0066, 0.6534, 0.9385], ["O", 0.183, 0.2375, 0.7273], ["O", 0.8234, 0.601, 0.9096], ["O", 0.8274, 0.8838, 0.9076], ["Er", 0.3519, 0.7869, 0.7745]]}, "structure_after_r2scan": {"lattice_angstrom": [[9.228, 5.328, 0.0], [-9.228, 5.328, 0.0], [0.0, 0.0, 47.494]], "sites_fractional": [["Si", 0.9982, 0.4993, 0.5755], ["Si", 0.1653, 0.8336, 0.5778], ["Si", 0.9964, 0.0001, 0.5777], ["Si", 0.1647, 0.3306, 0.5771], ["Si", 0.3284, 0.6679, 0.5762], ["Si", 0.3303, 0.1653, 0.577], ["Si", 0.4971, 0.4959, 0.5776], ["Si", 0.6635, 0.8286, 0.5775], ["Si", 0.5054, 0.9988, 0.5779], ["Si", 0.6642, 0.3296, 0.5774], ["Si", 0.8325, 0.6647, 0.5783], ["Si", 0.8314, 0.1643, 0.5765], ["C", 0.1636, 0.6678, 0.5632], ["C", 0.3353, 0.999, 0.5653], ["C", 0.1646, 0.1647, 0.5638], ["C", 0.3315, 0.4999, 0.5645], ["C", 0.4992, 0.8315, 0.5639], ["C", 0.4976, 0.3309, 0.5641], ["C", 0.6653, 0.6635, 0.5648], ["C", 0.8294, 0.9967, 0.564], ["C", 0.6662, 0.1652, 0.5637], ["C", 0.8306, 0.4984, 0.564], ["C", 0.9987, 0.833, 0.5649], ["C", 0.9988, 0.3315, 0.5637], ["Si", 0.166, 0.6673, 0.5237], ["Si", 0.3339, 0.9997, 0.5246], ["Si", 0.1662, 0.1663, 0.5241], ["Si", 0.333, 0.4998, 0.5243], ["Si", 0.5002, 0.8333, 0.5241], ["Si", 0.4995, 0.333, 0.5242], ["Si", 0.6665, 0.666, 0.5245], ["Si", 0.8324, 0.999, 0.5242], ["Si", 0.6663, 0.1662, 0.5241], ["Si", 0.8325, 0.4998, 0.5242], ["Si", 0.9996, 0.833, 0.5246], ["Si", 0.9997, 0.3327, 0.5239], ["C", 0.1667, 0.5, 0.5109], ["C", 0.3333, 0.8333, 0.5109], ["C", 0.1667, 1.0, 0.5109], ["C", 0.3333, 0.3333, 0.5109], ["C", 0.5, 0.6667, 0.5109], ["C", 0.5, 0.1667, 0.5109], ["C", 0.6667, 0.5, 0.5109], ["C", 0.8333, 0.8333, 0.5109], ["C", 0.6667, 1.0, 0.5109], ["C", 0.8333, 0.3333, 0.5109], ["C", 0.0, 0.6667, 0.5109], ["C", 0.0, 0.1667, 0.5109], ["Si", 0.1667, 0.5, 0.471], ["Si", 0.3333, 0.8333, 0.471], ["Si", 0.1667, 1.0, 0.471], ["Si", 0.3333, 0.3333, 0.471], ["Si", 0.5, 0.6667, 0.471], ["Si", 0.5, 0.1667, 0.471], ["Si", 0.6667, 0.5, 0.471], ["Si", 0.8333, 0.8333, 0.471], ["Si", 0.6667, 1.0, 0.471], ["Si", 0.8333, 0.3333, 0.471], ["Si", 0.0, 0.6667, 0.471], ["Si", 0.0, 0.1667, 0.471], ["C", 0.1667, 0.6667, 0.4577], ["C", 0.3333, 0.0, 0.4577], ["C", 0.1667, 0.1667, 0.4577], ["C", 0.3333, 0.5, 0.4577], ["C", 0.5, 0.8333, 0.4577], ["C", 0.5, 0.3333, 0.4577], ["C", 0.6667, 0.6667, 0.4577], ["C", 0.8333, 0.0, 0.4577], ["C", 0.6667, 0.1667, 0.4577], ["C", 0.8333, 0.5, 0.4577], ["C", 0.0, 0.8333, 0.4577], ["C", 0.0, 0.3333, 0.4577], ["Si", 0.1667, 0.6667, 0.418], ["Si", 0.3333, 0.0, 0.418], ["Si", 0.1667, 0.1667, 0.418], ["Si", 0.3333, 0.5, 0.418], ["Si", 0.5, 0.8333, 0.418], ["Si", 0.5, 0.3333, 0.418], ["Si", 0.6667, 0.6667, 0.418], ["Si", 0.8333, 0.0, 0.418], ["Si", 0.6667, 0.1667, 0.418], ["Si", 0.8333, 0.5, 0.418], ["Si", 0.0, 0.8333, 0.418], ["Si", 0.0, 0.3333, 0.418], ["C", 1.0, 0.5, 0.4048], ["C", 0.1667, 0.8333, 0.4048], ["C", 0.0, 0.0, 0.4048], ["C", 0.1667, 0.3333, 0.4048], ["C", 0.3333, 0.6667, 0.4048], ["C", 0.3333, 0.1667, 0.4048], ["C", 0.5, 0.5, 0.4048], ["C", 0.6667, 0.8333, 0.4048], ["C", 0.5, 1.0, 0.4048], ["C", 0.6667, 0.3333, 0.4048], ["C", 0.8333, 0.6667, 0.4048], ["C", 0.8333, 0.1667, 0.4048], ["Si", 1.0, 0.5, 0.3649], ["Si", 0.1667, 0.8333, 0.3649], ["Si", 0.0, 0.0, 0.3649], ["Si", 0.1667, 0.3333, 0.3649], ["Si", 0.3333, 0.6667, 0.3649], ["Si", 0.3333, 0.1667, 0.3649], ["Si", 0.5, 0.5, 0.3649], ["Si", 0.6667, 0.8333, 0.3649], ["Si", 0.5, 1.0, 0.3649], ["Si", 0.6667, 0.3333, 0.3649], ["Si", 0.8333, 0.6667, 0.3649], ["Si", 0.8333, 0.1667, 0.3649], ["C", 0.1667, 0.6667, 0.3517], ["C", 0.3333, 0.0, 0.3517], ["C", 0.1667, 0.1667, 0.3517], ["C", 0.3333, 0.5, 0.3517], ["C", 0.5, 0.8333, 0.3517], ["C", 0.5, 0.3333, 0.3517], ["C", 0.6667, 0.6667, 0.3517], ["C", 0.8333, 0.0, 0.3517], ["C", 0.6667, 0.1667, 0.3517], ["C", 0.8333, 0.5, 0.3517], ["C", 0.0, 0.8333, 0.3517], ["C", 0.0, 0.3333, 0.3517], ["H", 0.1667, 0.6667, 0.3291], ["H", 0.3333, 0.0, 0.3291], ["H", 0.1667, 0.1667, 0.3291], ["H", 0.3333, 0.5, 0.3291], ["H", 0.5, 0.8333, 0.3291], ["H", 0.5, 0.3333, 0.3291], ["H", 0.6667, 0.6667, 0.3291], ["H", 0.8333, 0.0, 0.3291], ["H", 0.6667, 0.1667, 0.3291], ["H", 0.8333, 0.5, 0.3291], ["H", 0.0, 0.8333, 0.3291], ["H", 0.0, 0.3333, 0.3291], ["Si", 0.0011, 0.4997, 0.999], ["Si", 0.1694, 0.8371, 0.9997], ["Si", 0.005, 0.0008, 0.9999], ["Si", 0.1605, 0.3284, 0.0003], ["Si", 0.33, 0.6628, 0.9991], ["Si", 0.3399, 0.1719, 0.9995], ["Si", 0.5042, 0.5022, 0.9994], ["Si", 0.6713, 0.8363, 0.9996], ["Si", 0.5007, 0.0039, 0.0005], ["Si", 0.6712, 0.3403, 0.0005], ["Si", 0.8389, 0.6697, 0.0012], ["Si", 0.831, 0.1682, 0.9979], ["C", 0.1679, 0.6684, 0.0125], ["C", 0.3349, 0.0028, 0.0131], ["C", 0.1699, 0.1671, 0.013], ["C", 0.3329, 0.498, 0.0121], ["C", 0.5005, 0.8334, 0.0118], ["C", 0.503, 0.3372, 0.0133], ["C", 0.6695, 0.6692, 0.0128], ["C", 0.837, 0.0033, 0.012], ["C", 0.6677, 0.1693, 0.0129], ["C", 0.8377, 0.5032, 0.0137], ["C", 0.0037, 0.8361, 0.0137], ["C", 0.9972, 0.3326, 0.0129], ["Si", 0.1667, 0.6669, 0.0525], ["Si", 0.3333, 0.0004, 0.0529], ["Si", 0.1673, 0.1664, 0.0528], ["Si", 0.3331, 0.4993, 0.0525], ["Si", 0.4998, 0.833, 0.0525], ["Si", 0.5002, 0.3339, 0.0529], ["Si", 0.667, 0.6669, 0.0529], ["Si", 0.8342, 0.0008, 0.0524], ["Si", 0.6672, 0.1672, 0.0527], ["Si", 0.8343, 0.5004, 0.0531], ["Si", 0.0008, 0.8339, 0.0532], ["Si", 0.9987, 0.3328, 0.0526], ["C", 0.1667, 0.5, 0.0662], ["C", 0.3333, 0.8333, 0.0662], ["C", 0.1667, 1.0, 0.0662], ["C", 0.3333, 0.3333, 0.0662], ["C", 0.5, 0.6667, 0.0662], ["C", 0.5, 0.1667, 0.0662], ["C", 0.6667, 0.5, 0.0662], ["C", 0.8333, 0.8333, 0.0662], ["C", 0.6667, 1.0, 0.0662], ["C", 0.8333, 0.3333, 0.0662], ["C", 0.0, 0.6667, 0.0662], ["C", 0.0, 0.1667, 0.0662], ["Si", 0.1667, 0.5, 0.106], ["Si", 0.3333, 0.8333, 0.106], ["Si", 0.1667, 1.0, 0.106], ["Si", 0.3333, 0.3333, 0.106], ["Si", 0.5, 0.6667, 0.106], ["Si", 0.5, 0.1667, 0.106], ["Si", 0.6667, 0.5, 0.106], ["Si", 0.8333, 0.8333, 0.106], ["Si", 0.6667, 1.0, 0.106], ["Si", 0.8333, 0.3333, 0.106], ["Si", 0.0, 0.6667, 0.106], ["Si", 0.0, 0.1667, 0.106], ["C", 0.1667, 0.6667, 0.1193], ["C", 0.3333, 0.0, 0.1193], ["C", 0.1667, 0.1667, 0.1193], ["C", 0.3333, 0.5, 0.1193], ["C", 0.5, 0.8333, 0.1193], ["C", 0.5, 0.3333, 0.1193], ["C", 0.6667, 0.6667, 0.1193], ["C", 0.8333, 0.0, 0.1193], ["C", 0.6667, 0.1667, 0.1193], ["C", 0.8333, 0.5, 0.1193], ["C", 0.0, 0.8333, 0.1193], ["C", 0.0, 0.3333, 0.1193], ["Si", 0.1667, 0.6667, 0.1591], ["Si", 0.3333, 0.0, 0.1591], ["Si", 0.1667, 0.1667, 0.1591], ["Si", 0.3333, 0.5, 0.1591], ["Si", 0.5, 0.8333, 0.1591], ["Si", 0.5, 0.3333, 0.1591], ["Si", 0.6667, 0.6667, 0.1591], ["Si", 0.8333, 0.0, 0.1591], ["Si", 0.6667, 0.1667, 0.1591], ["Si", 0.8333, 0.5, 0.1591], ["Si", 0.0, 0.8333, 0.1591], ["Si", 0.0, 0.3333, 0.1591], ["C", 1.0, 0.5, 0.1722], ["C", 0.1667, 0.8333, 0.1722], ["C", 0.0, 0.0, 0.1722], ["C", 0.1667, 0.3333, 0.1722], ["C", 0.3333, 0.6667, 0.1722], ["C", 0.3333, 0.1667, 0.1722], ["C", 0.5, 0.5, 0.1722], ["C", 0.6667, 0.8333, 0.1722], ["C", 0.5, 1.0, 0.1722], ["C", 0.6667, 0.3333, 0.1722], ["C", 0.8333, 0.6667, 0.1722], ["C", 0.8333, 0.1667, 0.1722], ["Si", 1.0, 0.5, 0.2121], ["Si", 0.1667, 0.8333, 0.2121], ["Si", 0.0, 0.0, 0.2121], ["Si", 0.1667, 0.3333, 0.2121], ["Si", 0.3333, 0.6667, 0.2121], ["Si", 0.3333, 0.1667, 0.2121], ["Si", 0.5, 0.5, 0.2121], ["Si", 0.6667, 0.8333, 0.2121], ["Si", 0.5, 1.0, 0.2121], ["Si", 0.6667, 0.3333, 0.2121], ["Si", 0.8333, 0.6667, 0.2121], ["Si", 0.8333, 0.1667, 0.2121], ["C", 0.1667, 0.6667, 0.2253], ["C", 0.3333, 0.0, 0.2253], ["C", 0.1667, 0.1667, 0.2253], ["C", 0.3333, 0.5, 0.2253], ["C", 0.5, 0.8333, 0.2253], ["C", 0.5, 0.3333, 0.2253], ["C", 0.6667, 0.6667, 0.2253], ["C", 0.8333, 0.0, 0.2253], ["C", 0.6667, 0.1667, 0.2253], ["C", 0.8333, 0.5, 0.2253], ["C", 0.0, 0.8333, 0.2253], ["C", 0.0, 0.3333, 0.2253], ["H", 0.1667, 0.6667, 0.2479], ["H", 0.3333, 0.0, 0.2479], ["H", 0.1667, 0.1667, 0.2479], ["H", 0.3333, 0.5, 0.2479], ["H", 0.5, 0.8333, 0.2479], ["H", 0.5, 0.3333, 0.2479], ["H", 0.6667, 0.6667, 0.2479], ["H", 0.8333, 0.0, 0.2479], ["H", 0.6667, 0.1667, 0.2479], ["H", 0.8333, 0.5, 0.2479], ["H", 0.0, 0.8333, 0.2479], ["H", 0.0, 0.3333, 0.2479], ["La", 0.5883, 0.1966, 0.9338], ["O", 0.513, 0.5114, 0.9644], ["O", 0.2592, 0.8817, 0.7308], ["O", 0.8317, 0.1629, 0.6112], ["La", 0.6219, 0.1038, 0.8243], ["O", 0.0979, 0.0097, 0.857], ["O", 0.6754, 0.8388, 0.9645], ["Er", 0.6664, 0.721, 0.6958], ["O", 0.4512, 0.2029, 0.6674], ["O", 0.9297, 0.4737, 0.6636], ["La", 0.6034, 0.8185, 0.8701], ["O", 0.5217, 0.9986, 0.6131], ["O", 0.7694, 0.0652, 0.8497], ["La", 0.9923, 0.4447, 0.7697], ["La", 0.2664, 0.509, 0.822], ["O", 0.1197, 0.2728, 0.8375], ["O", 0.141, 0.0858, 0.6737], ["Er", 0.6677, 0.0956, 0.7535], ["O", 0.4507, 0.8786, 0.8468], ["O", 0.1468, 0.1931, 0.9145], ["O", 0.8895, 0.4959, 0.731], ["La", 0.6919, 0.7677, 0.7718], ["O", 0.852, 0.6795, 0.9667], ["O", 0.8148, 0.6457, 0.7674], ["O", 0.8191, 0.1597, 0.9631], ["O", 0.2656, 0.6036, 0.7328], ["O", 0.6599, 0.323, 0.6115], ["O", 0.4607, 0.0074, 0.7826], ["O", 0.3537, 0.1781, 0.9648], ["O", 0.8028, 0.035, 0.7845], ["Er", 0.9911, 0.3344, 0.637], ["O", 0.429, 0.2942, 0.7659], ["O", 0.257, 0.8457, 0.669], ["O", 0.5371, 0.5416, 0.6681], ["O", 0.1704, 0.8386, 0.6133], ["Er", 0.1501, 0.6527, 0.6415], ["O", 0.6513, 0.8198, 0.6125], ["O", 0.3258, 0.652, 0.9641], ["O", 0.835, 0.6642, 0.6134], ["La", 0.3067, 0.3057, 0.6477], ["Er", 0.9494, 0.047, 0.8294], ["La", 0.7051, 0.4778, 0.646], ["Er", 0.3628, 0.7807, 0.7032], ["O", 0.9886, 0.0026, 0.6118], ["La", 0.3439, 0.1254, 0.7119], ["O", 0.162, 0.6386, 0.7934], ["O", 0.3874, 0.1444, 0.904], ["O", 0.8651, 0.1849, 0.6709], ["Er", 0.0215, 0.1289, 0.7617], ["O", 0.7892, 0.8168, 0.8418], ["O", 0.4382, 0.6346, 0.7826], ["O", 0.6176, 0.2319, 0.7229], ["Er", 0.3498, 0.9623, 0.877], ["O", 0.4124, 0.137, 0.8381], ["O", 0.822, 0.9164, 0.6698], ["O", 0.0167, 0.001, 0.9647], ["O", 0.1603, 0.3246, 0.6117], ["Er", 0.8302, 0.3278, 0.7006], ["O", 0.7366, 0.2961, 0.781], ["La", 0.9314, 0.7929, 0.876], ["O", 0.6766, 0.3535, 0.9665], ["La", 0.3138, 0.4429, 0.9363], ["Er", 0.7021, 0.682, 0.9363], ["O", 0.8901, 0.2104, 0.7312], ["O", 0.1483, 0.3537, 0.7765], ["O", 0.3925, 0.5058, 0.858], ["Er", 0.4937, 0.8306, 0.9417], ["Er", 0.3702, 0.0223, 0.6373], ["O", 0.1412, 0.3113, 0.9661], ["Er", 0.2048, 0.0319, 0.9354], ["O", 0.3234, 0.1609, 0.6119], ["Er", 0.34, 0.453, 0.7483], ["Er", 0.9352, 0.0905, 0.9363], ["La", 0.2757, 0.2467, 0.868], ["Er", 0.6613, 0.4199, 0.7536], ["O", 0.0043, 0.5022, 0.6098], ["O", 0.5314, 0.8155, 0.671], ["O", 0.4986, 0.0071, 0.9656], ["La", 0.979, 0.7458, 0.7288], ["O", 0.5088, 0.6704, 0.9153], ["O", 0.1671, 0.8454, 0.9648], ["O", 0.004, 0.5029, 0.9648], ["O", 0.1027, 0.0418, 0.7918], ["O", 0.542, 0.874, 0.736], ["Er", 0.9679, 0.0914, 0.6981], ["Er", 0.7094, 0.9933, 0.6426], ["O", 0.575, 0.5757, 0.734], ["O", 0.2303, 0.5114, 0.6569], ["Er", 0.4616, 0.649, 0.638], ["O", 0.4907, 0.4897, 0.6124], ["O", 0.5143, 0.961, 0.9047], ["La", 0.985, 0.8655, 0.6465], ["O", 0.8459, 0.6865, 0.6866], ["O", 0.1526, 0.8383, 0.9046], ["O", 0.3192, 0.6793, 0.6105], ["Er", 0.3301, 0.1124, 0.7952], ["O", 0.8898, 0.9181, 0.7315], ["Er", 0.006, 0.6622, 0.9397], ["O", 0.1852, 0.2175, 0.7264], ["O", 0.8268, 0.6108, 0.9106], ["O", 0.827, 0.8884, 0.9096], ["Er", 0.3458, 0.7763, 0.7676]]}, "definitions": "The barrier for holes is the channel's valence edge less the insulator's, and that for electrons is the insulator's conduction edge less the channel's. By our own rule, the glass's valence edge passes over one filled level for every 20 anions, which in oxides usually puts it 0.2 to 0.7 eV under the highest, and with nitrogen can put it further. Its conduction edge passes over up to as many empty levels that are spread over fewer than ten atoms.", "run_times": ["r²SCAN and HSE06 on the channel's crystal in our DFT code (8 atoms): 8 s on 16 vCPUs (Intel Xeon).", "melt, quench and vibrations of the glass with PET-MAD, 6 runs (95 atoms): 1,516 to 1,742 s each on 4 vCPUs (AMD EPYC).", "r²SCAN relaxation of the glass in our DFT code, 6 runs (95 atoms): 236 to 958 s each on 16 vCPUs (Intel Xeon).", "levels of the glass in our DFT code, once with HSE06 and twice with dielectric-dependent PBE0, 6 runs (95 atoms): 348 to 632 s each on 16 vCPUs (Intel Xeon).", "melt and quench of the insulator on the channel with PET-MAD, 10 runs (270 atoms): 1,039 to 1,604 s each on 16 vCPUs (AMD EPYC).", "r²SCAN relaxation of the stack in our DFT code, 10 runs (366 atoms): 341 to 584 s each on 16 vCPUs (Intel Xeon)."]}